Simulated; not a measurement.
{"formula": "NaGeTaO5", "space_group": "C2/c", "property": "vacancy", "of": {"defect": "Na vacancy", "charge": 0}, "method": {"name": "r²SCAN supercell, relaxed in a fixed cell", "program": "dft", "known_error": "In 25 pure metals the vacancy's energy was 0.3 eV from the measured one on average and up to 1.1 eV off, and five vacancies other than O's in compounds with a gap were 0.2 to 1.1 eV too low; no alloy or metallic compound was checked, and of magnetic compounds only two oxides, whose O vacancies were 0.3 and 0.9 eV too high."}, "notes": ["It is in a supercell of 80 atoms that repeats every 10.4 Å.", "In the compound the chemical potential of Na is at most its element's, and wherever it is lower, the vacancy costs less by as much.", "Only the neutral defect was calculated, though in a crystal with a gap a charged one may cost less.", "The values leave out spin–orbit coupling.", "The remaining notes are on the crystal's structure and ground state.", "In a wide-gap oxide of Ti, V, Nb, Ta, Mo or W, the gap in r²SCAN is typically 0 to 15% below the measured edge of absorption, by our tests."], "caution": "Some of these results are doubtful; see the notes after them.", "structure": {"cell": {"a": 6.851, "b": 8.914, "c": 7.412, "beta": 114.89}, "sites": [["Na", "4e", 0, 0.3264, 0.25], ["Ge", "4e", 0, 0.6823, 0.25], ["Ta", "4a", 0, 0, 0], ["O", "4e", 0, 0.0665, 0.25], ["O", "8f", 0.0976, 0.2058, 0.6118], ["O", "8f", 0.1957, 0.4391, 0.911]], "relaxed_in": "r²SCAN", "starting_structure": "a measured one from the Crystallography Open Database"}, "values": {"formation_energy_with_its_atom_put_in_its_element_eV": 5.38, "the_same_with_no_atom_moved_eV": 5.97, "element_as": "bcc Na (space group Im-3m)", "change_of_net_moment_muB": 1.0}, "ground_state": {"method": "r²SCAN", "program": "dft", "energy_above_hull_meV_per_atom": 0, "magnetic_order": "none"}, "notes_on_the_results": {"notes": ["Relaxing moves the nearest atoms: 7 O by between 0.03 Å inwards and 0.16 Å outwards.", "The crystal's gap in r²SCAN is 4.06 eV, and the vacancy leaves 1.0 empty states in it, about 1.1 eV above the valence band.", "Many real oxides, nitrides and halides trap a hole on one or two anions beside a cation's vacancy, and a functional without exact exchange tends to spread it. So such a vacancy's empty levels may lie much deeper in the gap, and nothing here shows that it is a shallow acceptor.", "A learned potential (PET-OMat) gave DFT its first guess, and found no other low minimum by pushing the atoms around this vacancy."]}, "run_times": {"this_property": ["The learned potential PET-OMat, relaxations of a supercell with a vacancy (79 atoms, 1 defect position): 63 s on 16 vCPUs (Intel Xeon).", "r²SCAN relaxation in a fixed cell, 3 runs (8 k-points): from 30 s (79 atoms, 5 steps) to 1.9 min (79 atoms, spin-polarised, 11 steps) on 16 vCPUs (AMD EPYC), summing to 3.0 min.", "r²SCAN single point, 5 runs (79 atoms, spin-polarised): from 32 s (8 k-points) to 2.0 min (3×3×3 k-mesh) on 16 vCPUs (AMD EPYC), summing to 5.0 min.", "r²SCAN single point, 2 runs (16 atoms): 10 s (40 k-points) and 21 s (135 k-points) on 4 vCPUs (AMD EPYC).", "Together these used 2.4 vCPU-hours.", "Its runs, timed or not, include those on the perfect crystal, but not any shared ones behind its element's energy."]}}